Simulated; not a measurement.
{"formula": "Ti6NbMn2", "space_group": "C2/m", "property": "electric field gradients and quadrupole couplings", "method": {"name": "r²SCAN", "program": "dft", "known_error": "In our tests on 74 crystals, 83 quadrupole couplings of various elements lay typically 10% from the measured ones, and within 25% four times in five, though small ones can be far off."}, "notes": ["The gradients are for atoms at rest. Vzz is the tensor's principal value of largest size. A coupling is the size of eQVzz/h, for the isotope's tabulated quadrupole moment Q (Stone, IAEA, INDC(NDS)-0833, 2021). A site's number counts its element's sites in the structure's order."], "caution": "Some of these results are doubtful; see the notes after them.", "values": {"sites": {"Ti1": {"Vzz_1e21_V_per_m2": 0.83, "asymmetry": 0.42, "isotope": "49Ti", "quadrupole_coupling_size_MHz": 4.97, "highest_NQR_line_MHz": 1.04}, "Ti2": {"Vzz_1e21_V_per_m2": 2.59, "asymmetry": 0.73, "isotope": "49Ti", "quadrupole_coupling_size_MHz": 15.5, "highest_NQR_line_MHz": 3.13}, "Ti3": {"Vzz_1e21_V_per_m2": 1.85, "asymmetry": 0.14, "isotope": "49Ti", "quadrupole_coupling_size_MHz": 11.0, "highest_NQR_line_MHz": 2.36}, "Nb": {"Vzz_1e21_V_per_m2": -5.69, "asymmetry": 0.27, "Vzz_axis": "at 35° to its shortest bond (to Mn)", "isotope": "93Nb", "quadrupole_coupling_size_MHz": 44.0, "highest_NQR_line_MHz": 7.29}, "Mn": {"Vzz_1e21_V_per_m2": 1.31, "asymmetry": 0.88, "isotope": "55Mn", "quadrupole_coupling_size_MHz": 10.5, "highest_NQR_line_MHz": 2.83}}}, "structure": {"cell": {"a": 10.107, "b": 3.042, "c": 9.53, "beta": 108}, "sites": [["Ti", "4i", 0.0182, 0, 0.3291], ["Ti", "4i", 0.3148, 0, 0.1236], ["Ti", "4i", 0.3152, 0, 0.4188], ["Nb", "2a", 0, 0, 0], ["Mn", "4i", 0.3408, 0, 0.7839]], "relaxed_in": "r²SCAN", "starting_structure": "a calculated one from the Alexandria database"}, "ground_state": {"method": "r²SCAN", "program": "dft", "energy_above_hull_meV_per_atom": 28, "magnetic_order": "none"}, "notes_on_the_results": {"notes": ["By Löwdin's projections, Nb's d orbitals hold 4.48 electrons, and dxy + dx²−y² − (dxz + dyz)/2 − dz² is +0.05, with z along the axis of Vzz. These counts move charge from anions to cations, so they compare only between sites with like neighbours, and to about 0.03 electron. A positive imbalance makes Vzz more positive, but uneven p orbitals, which aren't counted, often outweigh it.", "At Ti1, Ti2, Ti3 and Mn, a coarser mesh of k-points may change the gradient by up to a quarter, or by 0.04 × 10²¹ V/m² where it is small.", "Where the asymmetry is near 1, Vzz's sign and axis say little."]}, "run_times": {"this_property": ["r²SCAN single point with electric field gradients, 2 runs (9 atoms): 33 s (1,715 k-points) and 44 s (3,024 k-points) on 16 vCPUs (AMD EPYC).", "r²SCAN single point (9 atoms, 756 k-points): 19 s on 16 vCPUs (AMD EPYC).", "Together these used 26 vCPU-minutes."]}}